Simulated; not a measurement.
{"formula": "MgPdAg14", "space_group": "Amm2", "property": "relaxed structure and formation energy", "method": {"name": "r²SCAN", "program": "dft", "known_error": "On alloys and other crystals with few anions or none in our tests, it missed measured formation enthalpies by 0.05 eV per atom and volumes by 1.5% on average. Its competing phases and elements may have used any of our builds. Put on one zero, their energies agreed within 0.13 meV per atom in nine of ten, but about one magnetic run in fifty ended in another state."}, "notes": ["A learned potential took the relaxation's first steps, and DFT finished it. No distortion of lower symmetry was looked for, except any that an order of spins or orbitals brings, so the crystal may be unstable against one.", "The hull is built from a list of measured and predicted phases of these elements, in the same method. Most of those were relaxed by a learned potential and then loosely by DFT, which in a few left the potential's cell as it was.", "In our tests the cohesive energies of 22 transition metals missed by 0.4 eV per atom on average, and a compound carries its elements' errors in proportion.", "The states at the Fermi level are averaged over about 0.1 eV.", "A label such as Ag1 counts that element's sites, in the structure's order.", "The formation energy is relative to hcp Mg, fcc Pd (ferromagnetic in r²SCAN, unlike the real metal; the moments lower that metal by about 10 meV per Pd atom) and fcc Ag.", "Our list of phases has no other structure of this formula, so none was compared."], "values": {"formation_energy_eV_per_atom": -0.059, "energy_above_hull_meV_per_atom": 31, "cohesive_energy_eV_per_atom": 2.93, "band_gap_eV": 0.0, "states_at_fermi_level_per_eV_per_atom": 0.21, "unenhanced_sommerfeld_coefficient_mJ_per_K2_per_mol_of_atoms": 0.49, "density_g_per_cm3": 9.94, "volume_Å3_per_atom": 17.13, "magnetic_order": "none", "dimensions_of_bonding": 3, "is_polar": true, "nearest_neighbours_Å": {"Ag–Ag": 2.86, "Mg–Pd": 2.87}, "neighbours": {"Mg": "2 Pd at 2.87 Å and 10 Ag (6 at 2.89 and 4 at 2.90 Å) [anticuboctahedron]", "Pd": "2 Mg at 2.87 Å and 10 Ag (2 at 2.88, 6 at 2.89 and 2 at 2.90 Å) [anticuboctahedron]", "Ag1, Ag2 and Ag6": "12 Ag at 2.87 to 2.92 Å [anticuboctahedron]", "Ag3": "11 Ag at 2.87 to 2.92 Å and 1 Pd at 2.88 Å [cuboctahedron]", "Ag4": "11 Ag (2 at 2.87, 2 at 2.89 and 7 at 2.90 Å) and 1 Mg at 2.90 Å [cuboctahedron]", "Ag5": "8 Ag at 2.86 to 2.90 Å, 2 Pd at 2.89 and 2.90 Å and 2 Mg at 2.89 and 2.90 Å [anticuboctahedron]", "Ag7": "10 Ag at 2.86 to 2.92 Å, 1 Pd at 2.89 Å and 1 Mg at 2.89 Å [cuboctahedron]"}, "lowest_mixture_of_other_formulas": [{"formula": "Ag", "share_of_atoms": 0.875}, {"formula": "MgPd", "space_group": "Pm-3m", "share_of_atoms": 0.125, "formation_energy_eV_per_atom": -0.717, "structure_is_from": "the Materials Project"}], "energy_above_that_mixture_meV_per_atom": 31}, "structure": {"cell": {"a": 9.512, "b": 5.741, "c": 10.037}, "sites": [["Mg", "2a", 0, 0, 0], ["Pd", "2a", 0, 0, 0.5002], ["Ag", "2b", 0.5, 0, 0.1689], ["Ag", "2b", 0.5, 0, 0.6689], ["Ag", "4c", 0.2476, 0, 0.335], ["Ag", "4c", 0.2499, 0, 0.8346], ["Ag", "4d", 0, 0.2488, 0.7501], ["Ag", "4e", 0.5, 0.25, 0.4189], ["Ag", "8f", 0.2482, 0.2493, 0.5839]], "relaxed_in": "r²SCAN", "before_relaxation": {"source": "a calculated one from the Alexandria database", "space_group": "Amm2", "cell": {"a": 9.535, "b": 5.829, "c": 10.195}, "sites": [["Mg", "2a", 0, 0, 0], ["Pd", "2a", 0, 0, 0.4996], ["Ag", "2b", 0.5, 0, 0.1677], ["Ag", "2b", 0.5, 0, 0.6678], ["Ag", "4c", 0.2476, 0, 0.3342], ["Ag", "4c", 0.2496, 0, 0.834], ["Ag", "4d", 0, 0.2489, 0.7497], ["Ag", "4e", 0.5, 0.2498, 0.4179], ["Ag", "8f", 0.2477, 0.2497, 0.583]]}}, "notes_on_the_results": {"notes": ["No lower state came from starting with parallel spins."]}, "run_times": {"relaxation_and_ground_state": ["The learned potential PET-MAD, first guess at the structure, which DFT may not use (16 atoms): 21 s on 4 vCPUs (Intel Xeon).", "r²SCAN single point, 2 runs (16 atoms): 44 s (32 k-points, spin-polarised) and 46 s (120 k-points, light settings) on 4 vCPUs (Intel Xeon).", "r²SCAN single point, 3 runs (16 atoms): from 26 s (120 k-points, spin-polarised, light settings) to 49 s (768 k-points) on 16 vCPUs (Intel Xeon), summing to 1.9 min.", "r²SCAN relaxation, 2 runs (16 atoms): 27 s (128 k-points, 5 steps) and 35 s (768 k-points, 4 steps) on 16 vCPUs.", "r²SCAN single point with band energies (16 atoms, 180 k-points, bands at 148 k-points): 43 s on 16 vCPUs (Intel Xeon).", "Together these used 66 vCPU-minutes."]}}